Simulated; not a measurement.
{"formula": "RbKTcBr6", "space_group": "P-31c", "property": "magnetic ground state among collinear orders", "method": {"name": "r²SCAN+rVV10", "program": "dft", "known_error": "On insulators without a U in our tests, it told rightly whether a magnet has a net moment or is an antiferromagnet in 124 of 135, missed measured ordered moments by 0.4 μB on average, and gave an order to 9 of 22 that really have none. Its competing phases and elements may have used any of our builds. Put on one zero, their energies agreed within 0.13 meV per atom in nine of ten, but about one magnetic run in fifty ended in another state."}, "notes": ["The moments are spins alone, and a site's is that within a sphere whose radius is about 0.4 of its atom's shortest bond. That holds only a third to three quarters of a 4d or 5d ion's spin.", "Without a U, the gap in r²SCAN+rVV10 of a compound with moments on an open d shell can be several times too narrow."], "caution": "Some of these results are doubtful; see the notes after them.", "values": {"magnetic_order": "antiferromagnetic", "kind_of_order_is_decided_in_this_method": true, "net_moment_μB_per_formula_unit": 0.0, "site_moments_μB": {"Tc": [2.2, -2.2], "Br": [0.03, -0.03]}, "list_of_orders": [{"order": "the ground state's order (spins opposed in 2/3 of the Tc–Tc pairs at 7.59 Å)", "energy_meV_per_magnetic_atom": -1.4}, {"order": "spins opposed in half of the Tc–Tc pairs at 7.59 Å", "energy_meV_per_magnetic_atom": -1.3}, {"order": "spins opposed in 1/3 of the Tc–Tc pairs at 7.59 Å", "energy_meV_per_magnetic_atom": -1.2}, {"order": "spins opposed in all of the Tc–Tc pairs at 7.59 Å", "energy_meV_per_magnetic_atom": -0.7}, {"order": "parallel spins", "energy_meV_per_magnetic_atom": 0}]}, "structure": {"cell": {"a": 7.872, "c": 12.147}, "sites": [["Rb", "2b", 0, 0, 0], ["K", "2c", "1/3", "2/3", 0.25], ["Tc", "2d", "2/3", "1/3", 0.25], ["Br", "12i", 0.0702, 0.4087, 0.6293]], "relaxed_in": "r²SCAN+rVV10", "starting_structure": "a calculated one from the Alexandria database"}, "ground_state": {"method": "r²SCAN+rVV10", "program": "dft", "energy_above_hull_meV_per_atom": 99}, "notes_on_the_results": {"notes": ["By their coarse meshes of k-points, the list's energies can be several meV off.", "Spins are opposed in 2/3 of the Tc–Tc pairs at 7.59 Å and in 2/3 at 7.87 Å. The spins form alternating (110) layers, 3.9 Å apart. With its spins parallel, the net moment is 3.00 μB per formula unit, which counts the spin outside the spheres too. The spins lie 7.6 Å or more apart and hardly couple, so they would be paramagnetic at all but the lowest temperatures.", "This is the lowest state found from 11 collinear starts. The list's distances and energies, per Tc, are from rougher runs with fewer k-points, on the structure relaxed from parallel spins. With the full k-points, and relaxed only where that promised a gain, this state lies 1.4 meV per Tc below parallel spins. Relaxing this order promised next to no gain, so its structure is the one to which the parallel start relaxed. The list leaves out the state without moments, which lies at +1629."]}}